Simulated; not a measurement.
{"property": "core-level binding energies and their shifts (XPS)", "surface": "bare W(110)", "species": "NH3 (ammonia), adsorbed whole. Its N is bonded to 1 W of the surface.", "structure_from": "r²SCAN+rVV10 in our DFT code relaxed it, after a search with a learned potential. It's the lowest structure found in which the adsorbate stays whole, and its reactions, which may lead lower, weren't searched for. In that functional it lies at -1.34 eV from the clean slab and the free adsorbate.", "series": ["Core levels after adsorption of the hydrides of C, N, O and F on bare W(110), changing the element", "Core levels after adsorption of the hydrides of group 15 on bare W(110), changing the element", "Core levels after adsorption of ammonia and the methylamines on bare W(110), changing the number of methyl groups", "Core levels after adsorption of ammonia and the primary amines, RNH2, on bare W(110), changing the group R", "Core levels after adsorption of NHx on bare W(110), changing the number of H", "Core levels after adsorption of NH3 on the close-packed faces of bare metals, changing the metal", "Core levels after adsorption of NH3 on the metals, nitrides and oxides that meet in selective deposition, changing the surface"], "slab": "The slab was cut from the bulk crystal, with 4 atomic layers. The lowest 2 are held at the bulk's places. Here its cell has 64 W, N and 3 H in all, on 1.13 nm², which makes 0.88 of the added species per nm².", "definition": "A binding energy is the energy that takes one electron out of that atom's core shell, with the other electrons relaxed and the nuclei held, as in the main line of an X-ray photoelectron spectrum (XPS). It counts from the Fermi level. For a shift from a gas, the clean face's work function is added. A shift is this line less the other, so that a positive one is a higher binding energy. Its initial-state part is the change in the depth of the shell's Kohn–Sham level without a hole, and its final-state part is the rest, which is negative where the hole is better screened. Satellites, multiplets and vibrations are left out.", "method": "Plane-wave PAW DFT in VASP 6.6.1, in r²SCAN, RPBE and PBEsol, all on that one structure, with a cutoff of 450 eV, real-space projectors, Gaussian smearing of 0.15 eV, a Γ-centred 3×3 mesh, and the Coulomb kernel cut off across the vacuum. The PAW files are W_sv_GW, N_GW and H. Each energy is the difference of two self-consistent total energies, with and without the hole (ΔSCF). The hole is spherical and has no spin, and the rest of the core is frozen. The runs have no spin. The electron goes to the Fermi level. Our own classical correction, for a charge and its mirror image with the calculated dipole, takes out the repulsion of the hole's periodic images. Charges are Bader's, from critic2, and count the hole's own. They're only a rough guide to a shift, since a hole makes its atom's basin swell, and the border between two atoms of one element moves easily. So a species' gain of Bader electrons overstates what the hole draws from the slab, most of all where its atom is bonded to the surface. A bond here is a distance within about 0.4 Å of the sum of two covalent radii.", "scale": "The calculation gives only differences, so each functional is made to match one measured line of each element, which no shift depends on: N 1s at 405.52 eV in NH3 gas (as given by Jana and Herbert, 2023); W 4f7/2 at 31.4 eV from the Fermi level in tungsten (as given by the X-Ray Data Booklet).", "known_errors": "Our lab check was on faces of metals, clean and with atoms or small molecules. r²SCAN missed 19 measured shifts of the substrate's own top atoms by 0.07 eV on average, or 20% of their mean size (RPBE by 0.06 eV and PBEsol by 0.06 eV), and by 0.1 at most, and had the right sign in 15 of the 15 of 0.2 eV or more. It missed 34 binding energies by 0.20 eV on average, or 0.05% (RPBE by 0.26 eV and PBEsol by 0.27 eV), and by 0.7 at most. In a change of those from one species or surface to another it missed by 0.29 eV, or 23% of the changes' mean size. That met our own marks. It had no case like this one, with such a species on this sort of substrate, so these values' errors may be larger. On the molecules by which we chose the PAW files, r²SCAN's shifts differed on average from those of all-electron PySCF, whose whole core relaxes, by 0.04 eV for N (1%; 8 molecules; 0.02 eV in the final-state part alone) and 0.07 eV for W (1%; 4 molecules; 0.03 eV in the final-state part alone). In tests on Al, Cu or Ru, a line moved by 0.02 eV on average and 0.07 at most with the holes twice as far apart, at the same coverage (6 holes, in PBEsol); by 0.01 eV on average and 0.02 at most with a finer k-mesh (6 holes, in PBEsol); by 0.04 eV on average and 0.14 at most with a cutoff of 600 eV and exact projectors (6 holes, in r²SCAN). At the top of a tall species the holes' distance moved one by 0.11 eV. No thicker slab of a metal was tested. No shift of a surface species from a free molecule was checked against measurements, and such a one also has the error of the face's vacuum level. The lines are for this coverage, and include the field of the species in the other cells. In three PBEsol tests outside metals, a quarter of the coverage moved a line by 0.14 to 0.37 eV, or 14 to 27% of the species' change to the vacuum level. A line also depends on its structure: bonds 0.02 Å shorter moved one molecule's Hf 4f by 0.22 eV.", "substrate": {"about": "Its own lines are of a hole in a supercell of 64 atoms of the bulk crystal, at the slab's calculated lattice. The scales' crystals have lattices of their own, so even a pure metal's line can differ a little from the one that sets its scale.", "binding_energy_eV": {"W 4f7/2": {"r²SCAN": 31.39, "RPBE": 31.39, "PBEsol": 31.39}}, "clean_face's_work_function_eV": {"r²SCAN": 4.92, "RPBE": 4.68, "PBEsol": 4.92}, "work_function_with_the_species_in_r²SCAN_eV": 4.08}, "lines": [{"line": "N 1s", "atom": "N1", "which_is": "N in NH3, bonded to 3 H, and to W of the surface", "atoms_like_it_with_itself": 1, "bond_lengths_ang": {"H": [1.02, 1.02, 1.02], "surface W": [2.27]}, "height_over_the_clean_face's_outermost_heavy_atom_ang": 2.4, "binding_energy_eV": {"r²SCAN": 400.18, "RPBE": 400.18, "PBEsol": 400.15}, "shifts": [{"from": "free NH3's N bonded to 3 H", "eV": {"r²SCAN": -0.42, "RPBE": -0.66, "PBEsol": -0.45}, "initial-state_part_in_r²SCAN_eV": 3.08, "final-state_part_in_r²SCAN_eV": -3.5}], "in_r²SCAN": {"bader_charge_without_and_with_the_hole_e": [-1.28, -1.42], "species'_gain_of_bader_electrons_with_the_hole": 0.47, "correction_for_the_hole's_images_already_included_eV": -0.01}}, {"line": "W 4f7/2", "atom": "W2", "which_is": "surface W bonded to 10 W, and to N of the species", "atoms_like_it_with_itself": 1, "bond_lengths_ang": {"W": "2.76 to 3.19", "species N": [2.27]}, "height_over_the_clean_face's_outermost_heavy_atom_ang": 0.1, "binding_energy_eV": {"r²SCAN": 31.34, "RPBE": 31.33, "PBEsol": 31.34}, "shifts": [{"from": "the substrate's own line", "eV": {"r²SCAN": -0.05, "RPBE": -0.06, "PBEsol": -0.05}, "initial-state_part_in_r²SCAN_eV": 0.14, "final-state_part_in_r²SCAN_eV": -0.19}], "in_r²SCAN": {"bader_charge_without_and_with_the_hole_e": [0.24, -0.35], "correction_for_the_hole's_images_already_included_eV": 0.0}}], "agreement_of_the_functionals": {"shifts_whose_sign_they_agree_on": 1, "shifts_whose_sign_they_disagree_on": 0, "other_shifts_within_0.1_eV_of_zero_in_one_or_more": 1, "their_mean_span": "0.12 eV, or 53% of the shifts' mean size"}, "clean_face's_top_atoms'_binding_energies_in_r²SCAN_eV": ["W bonded to 10 W, 0.0 Å deep: 31.16", "W bonded to 14 W, 2.2 Å deep: 31.40"], "structure": {"about": "In Å, with z along the outward normal. The atoms with lines are numbered, and the rest of the species and the slab's nearest atoms follow.", "cell_ang": [[10.951, 0.0, 0.0], [-3.65, 10.325, 0.0], [0.0, 0.0, 20.0]], "atoms": ["N1 0.00 0.00 0.00", "W2 0.02 -0.01 -2.27", "H 0.87 0.37 0.37", "H -0.76 0.58 0.34", "H -0.13 -0.94 0.37", "W 0.93 -2.61 -2.42", "W -0.89 2.58 -2.42", "W 2.77 0.00 -2.42", "W -2.73 -0.02 -2.42", "W -0.89 -1.31 -4.57", "W 0.93 1.28 -4.57", "W 1.85 2.58 -2.41", "W -1.81 -2.61 -2.41", "W -1.79 1.27 -4.56", "W 1.83 -1.29 -4.56"]}, "run_times": ["the ground state of a slab in VASP, in PBEsol and then RPBE and then r²SCAN (68 atoms): 4,929 s on 16 vCPUs (AMD EPYC).", "a core hole of a slab in VASP, in PBEsol and then RPBE and then r²SCAN, 2 runs (68 atoms): 4,280 to 7,420 s each on 16 vCPUs (Intel Xeon)."]}